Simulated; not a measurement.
{"formula": "K3AgF4", "space_group": "I4/mmm", "property": "effective masses", "method": {"name": "r²SCAN without spin–orbit coupling or phonons, as the bare bands' conductivity masses, averaged over each edge's carriers at 300 K", "program": "The DFT code and BoltzTraP2 26.3.1", "known_error": "We have no test on bands as narrow as its holes', whose masses depend strongly on the functional, and whose real carriers often hop as small polarons, while in our tests the electrons' masses of 12 semiconductors were 8% off HSE06's."}, "notes": ["A carrier's mass is the harmonic mean over directions.", "The distance to the next band is the least at one k-point, among the states within 0.1 eV of the edge.", "Coordinates of k are in the reciprocal axes of the conventional cell.", "The remaining notes are on the crystal's structure and ground state.", "r²SCAN puts Cu's and Ag's filled d levels too high, so such a compound's gap is typically 1 to 2 eV too narrow, and can close."], "structure": {"cell": {"a": 5.236, "c": 10.306}, "sites": [["K", "2a", 0, 0, 0], ["K", "4d", 0, 0.5, 0.25], ["Ag", "2b", 0, 0, 0.5], ["F", "4c", 0, 0.5, 0], ["F", "4e", 0, 0, 0.268]], "relaxed_in": "r²SCAN", "starting_structure": "a calculated one from the Alexandria database"}, "values": {"electron_mass_mₑ": 0.61, "electron_masses_by_direction_mₑ": {"in the ab plane": 0.61, "along c": 0.62}, "electron_density_of_states_mass_mₑ": 0.61, "effective_density_of_conduction_states_at_300_K_per_cm3": 1.2e+19, "conduction_bottom_at": "Γ", "distance_to_the_next_conduction_band_eV": 4.26, "hole_mass_mₑ": 4.3, "hole_masses_by_direction_mₑ": {"in the ab plane": 3.2, "along c": 16}, "hole_density_of_states_mass_mₑ": 13, "effective_density_of_valence_states_at_300_K_per_cm3": 1.2e+21, "valence_top_at": "zone-boundary point k = (0.5, 0.5, 0.5)", "distance_to_the_next_valence_band_eV": 0.05}, "ground_state": {"method": "r²SCAN", "program": "dft", "energy_above_hull_meV_per_atom": 23, "magnetic_order": "none"}, "run_times": {"this_property": ["r²SCAN single point with band energies (8 atoms, 75 k-points, bands at 48 k-points): 8 s on 4 vCPUs (Intel Xeon).", "r²SCAN single point with band energies, 4 runs (8 atoms, 75 k-points): from 5 s to 15 s (both of those: bands at 320 k-points) on 16 vCPUs (Intel Xeon), summing to 38 s.", "BoltzTraP2, band interpolation and Boltzmann transport (8 atoms, 3 bands, 503 irreducible k-points): 8 s on 4 vCPUs (Intel Xeon).", "Together these used 11 vCPU-minutes."]}}